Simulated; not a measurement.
{"formula": "LiSr2Pt2Al", "space_group": "Ibam", "property": "Bader charges", "method": {"name": "r²SCAN, with Bader's analysis of the density", "program": "our DFT code", "known_error": "In our tests on over 100 crystals, our DFT code's and VASP's mean charges of an element differed by 0.01 e in the median, and by about 0.3 e at most, in perchlorates, where our DFT code's match a calculation with all the electrons."}, "notes": ["A Bader charge is not an oxidation state: in a salt it's usually smaller, and in an alloy it also counts how the atoms share the space.", "Our own script averages the atoms' charges, and gives any maximum of the density on a bond between two like atoms of a non-metal or metalloid to those atoms.", "Electrons between the atoms, as in an electride, count as an atom's unless the density has a maximum there.", "The values leave out spin–orbit coupling."], "structure": {"cell": {"a": 6.087, "b": 14.665, "c": 6.218}, "sites": [["Li", "4a", 0, 0, 0.25], ["Sr", "8j", 0.2325, 0.1695, 0], ["Pt", "8j", 0.2194, 0.4008, 0], ["Al", "4b", 0.5, 0, 0.25]], "relaxed_in": "r²SCAN", "starting_structure": "a calculated one from the Alexandria database"}, "values": {"mean_charges_e": {"Li": 0.86, "Sr": 1.31, "Pt": -2.6, "Al": 1.74}, "mean_basin_volumes_Å3": {"Li": 3.6, "Sr": 20.9, "Pt": 42.5, "Al": 8.3}}, "ground_state": {"method": "r²SCAN", "program": "our DFT code", "energy_above_hull_meV_per_atom": 0, "magnetic_order": "none"}, "notes_on_the_results": {"notes": ["The remaining notes are on the crystal's structure and ground state.", "Spin–orbit coupling takes the ground state's density of states at the Fermi level from 0.32 to 0.24 per eV per atom."]}, "run_times": {"this_property": ["Our DFT code, r²SCAN single point with Bader charges (12 atoms, 320 k-points): 11 s on 16 vCPUs (Intel Xeon)."]}}